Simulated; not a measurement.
{"formula": "Pd6SiBi2", "space_group": "Immm", "property": "electric field gradients and quadrupole couplings", "method": {"name": "r²SCAN", "program": "our DFT code", "known_error": "In our tests on 74 crystals, 83 quadrupole couplings of various elements lay typically 10% from the measured ones, and within 25% four times in five, though small ones can be far off."}, "notes": ["The gradients are for atoms at rest. Vzz is the tensor's principal value of largest size. A coupling is the size of eQVzz/h, for the isotope's tabulated quadrupole moment Q (Stone, IAEA, INDC(NDS)-0833, 2021, and for Bi arXiv:2503.19488). A site's number counts its element's sites in the structure's order. The gradients are calculated with harder PAW data than usual, which can change the gradients at elements other than Bi by about a tenth.", "Spin–orbit coupling is left out, which can move the gradients at and beside Bi. In our tests it moved some heavy elements' by next to nothing, and Bi's in Bi₂Se₃ by over half."], "caution": "Some of these results are doubtful; see the notes after them.", "structure": {"cell": {"a": 3.841, "b": 7.224, "c": 12.199}, "sites": [["Pd", "4g", 0, 0.1967, 0], ["Pd", "8l", 0, 0.2925, 0.3375], ["Si", "2b", 0, 0.5, 0.5], ["Bi", "4j", 0.5, 0, 0.3516]], "relaxed_in": "r²SCAN", "starting_structure": "a calculated one from the Alexandria database"}, "values": {"sites": {"Pd1": {"Vzz_1e21_V_per_m2": 3.21, "asymmetry": 0.12, "isotope": "105Pd", "quadrupole_coupling_size_MHz": 51.3, "highest_NQR_line_MHz": 15.3}, "Pd2": {"Vzz_1e21_V_per_m2": 2.84, "asymmetry": 0.17, "isotope": "105Pd", "quadrupole_coupling_size_MHz": 45.3, "highest_NQR_line_MHz": 13.5}, "Si": {"Vzz_1e21_V_per_m2": 1.43, "asymmetry": 0.71}, "Bi": {"Vzz_1e21_V_per_m2": 27.3, "asymmetry": 0.95, "Vzz_axis": "along a", "isotope": "209Bi", "quadrupole_coupling_size_MHz": 279, "highest_NQR_line_MHz": 42.9}}}, "ground_state": {"method": "r²SCAN", "program": "our DFT code", "energy_above_hull_meV_per_atom": 91, "magnetic_order": "none"}, "notes_on_the_results": {"notes": ["By Löwdin's projections, Bi's p orbital along the axis of Vzz holds 1.00 electrons, and the two across it 1.11 each on average. These counts move charge from anions to cations, so they compare only between sites with like neighbours, and to about 0.03 electron. In our tests an imbalance of under 0.2 electron followed the gradient poorly.", "The gradient at Pd1 and Pd2 is what is left of large parts that cancel. In our repeats of gradients over 0.3 × 10²¹ V/m² that passed our other checks, our DFT code's and VASP's sizes differed by over a quarter at 3 of 36 sites of Pd and 12 of 55 of Pt.", "At Pd1, Pd2 and Si, a coarser mesh of k-points may change the gradient by up to a quarter, or by 0.04 × 10²¹ V/m² where it is small.", "Where the asymmetry is near 1, Vzz's sign and axis say little."]}, "run_times": {"this_property": ["Our DFT code, r²SCAN single point with electric field gradients, 2 runs (9 atoms, 800 eV cutoff): 68 s (1,152 k-points) and 80 s (2,592 k-points) on 16 vCPUs (Intel Xeon).", "Our DFT code, r²SCAN single point (9 atoms, 540 k-points): 42 s on 4 vCPUs (Intel Xeon).", "Together these used 42 vCPU-minutes."]}}